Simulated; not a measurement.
{"formula": "Na2Sr2MoO6", "space_group": "C2/m", "property": "refractive index and optical absorption", "method": {"name": "r²SCAN by independent particles, moved to HSE06's gap, without excitons, local fields, phonons or spin–orbit coupling", "program": "dft", "known_error": "In our tests on 54 crystals with direct gaps over 1.2 eV, it missed the refractive index measured below the gap by 3% on average, while Abbe numbers were about a quarter too high, and absorption near the edge was often only half the measured."}, "notes": ["The onsets share the error of HSE06's gap. In our tests on 35 oxides of early transition metals to which it gave over 4 eV, HSE06's gap was always wider than the measured one, mostly an edge of absorption, by 1.0 eV on average.", "The remaining notes are on the crystal's structure and ground state.", "The gap in r²SCAN is typically 20 to 30% too narrow, by our tests."], "structure": {"cell": {"a": 6.091, "b": 10.247, "c": 5.801, "beta": 104.18}, "sites": [["Na", "4g", 0, 0.1379, 0], ["Sr", "4h", 0, 0.338, 0.5], ["Mo", "2c", 0, 0, 0.5], ["O", "4i", 0.2094, 0, 0.2981], ["O", "8j", 0.1773, 0.137, 0.6911]], "relaxed_in": "r²SCAN", "starting_structure": "a calculated one from the Alexandria database"}, "values": {"refractive_index_at_long_wavelengths": 1.91, "electronic_permittivity": 3.63, "refractive_index_at_589_nm": 1.97, "refractive_index_at_589_nm_by_polarisation": {"at 5° from c": 1.9, "nearly perpendicular to the bc plane": 1.98, "along b": 2.03}, "birefringence_at_long_wavelengths": 0.109, "birefringence_at_589_nm": 0.122, "abbe_number": 18, "onset_of_direct_absorption_at_1_per_μm_eV": 4.24, "onset_above_band_gap_eV": 0.22, "onset_of_direct_absorption_at_10_per_μm_eV": 4.53, "direct_absorption_at_589_nm_per_μm": 0, "efficiency_of_an_ideal_solar_cell_0.5_μm_thick_by_direct_absorption_percent": 0.0}, "ground_state": {"method": "r²SCAN", "program": "dft", "energy_above_hull_meV_per_atom": 99, "magnetic_order": "none"}, "notes_on_the_results": {"notes": ["Every transition is moved up by 1.03 eV, which makes the least direct gap 4.02 eV, as in HSE06. That is also its band gap.", "The transition across r²SCAN's least direct gap, at Γ, is forbidden or nearly so: its Kane energy 2|p|²/m is under 0.01 eV. The first transition at that point whose mean Kane energy is 1 eV or more lies 1.98 eV higher.", "Some polarisation reaches 1 per μm at 4.20 eV, and at 4.36 eV all of them do, a spread of 0.16 eV.", "Up to 11 eV, the mean ε₂, smoothed, has peaks of 6.7 at 5.0 eV, 3.7 at 6.4 eV and 3.4 at 9.4 eV."]}, "run_times": {"this_property": ["HSE06 single point (11 atoms, 4×4×4 k-mesh): 81 s on 16 vCPUs (AMD EPYC).", "r²SCAN single point with independent-particle optics, 2 runs (11 atoms, 96 k-points): 10 s (1 k-point for the optics, 34 empty bands) and 3.0 min (52 empty bands) on 4 vCPUs (AMD EPYC).", "Together these used 34 vCPU-minutes."]}}